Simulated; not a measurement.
{"material": "amorphous Ge₆₃Nb₂₉Ti₈ oxide", "family": "optical oxide films and glasses", "design": {"base": "Ge", "second": "Nb", "second_percent": 29, "third": "Ti", "third_percent": 8, "fourth": null, "fourth_percent": 0}, "nominal_atomic_percent": {"Ge": 20.03, "Nb": 9.22, "O": 68.2, "Ti": 2.54}, "method": "One cell of this glass, which learned potentials quenched from the melt and DFT then relaxed. One cell's values scatter about the glass's. Springs kept the hot anions from pairing. So fast a quench leaves more disorder than a real glass has, and the composition may really crystallise or unmix. VASP then calculated the cells in r²SCAN+rVV10 at one k-point, without spin. A cell counts as relaxed if no force is over 0.15 eV/Å. A learned potential proposes how the ions follow a strain or a field, and directions in which it slides are pinned. That can leave one cell's modulus a fifth too high. The moduli are Voigt's averages, an upper bound. Neighbours are counted within 1.32 times the cation's usual distance to its three nearest anions, and their means are over the cations. The mean bond length averages each kind of bond's median. The formation energy is from the elements' crystals and molecules, whose runs had their own cutoff and k-meshes, with no correction. The electrons' responses are plain r²SCAN's. The spectrum is of independent electrons on a finer mesh, with the empty bands raised by HSE06's shift. Tauc's line is fitted where α is 30,000 to 200,000 per cm, and no gap is given where it ends well below the cells' lowest transitions. The index is at 633 nm, from ε∞ in a finite field, with that spectrum's dispersion.", "check_against_measurements": {"summary": "Against measurements on dense films and bulk glasses of oxides and oxynitrides, this method's mean error, and its root-mean-square error in a change, were: density 1% low and 5% (45 cases); Young's modulus 18% low and 21% (29 cases); index 1% high and 3% (34 cases); dielectric constant κ 3% low and 37% (76 cases); Tauc gap 13% low and 23% (31 cases, and 1 with no value). Over amorphous materials of all sorts, they were 1% high and 2% for 50 bond lengths, and 1% high and 13% for 53 coordination numbers. No formation energy or thermal conductivity was compared.", "properties": {"density": {"bar": "met", "least_change_taken_as_resolved": "12%"}, "Young's modulus": {"bar": "missed, with an error in a change of 21% (23% among films), against a bar of 11% and 64% for predicting no change", "least_change_taken_as_resolved": "26%"}, "refractive index": {"bar": "missed, with an error in a change of 4.1% among films, against a bar of 3.5% and 19% for predicting no change", "least_change_taken_as_resolved": "7%"}, "dielectric constant κ": {"bar": "missed, with an error in a change of 37% (45% among films), against a bar of 15% and 90% for predicting no change", "least_change_taken_as_resolved": "57%"}, "Tauc gap": {"bar": "missed, with an error in a change of 23%, against a bar of 9% and 39% for predicting no change", "least_change_taken_as_resolved": "26%"}, "mean bond length": {"bar": "missed, with an error in a change of 2.7% among films, against a bar of 2% and 22% for predicting no change", "least_change_taken_as_resolved": "4%"}, "mean coordination number": {"bar": "missed, with an error in a change of 13% (15% among films), against a bar of 10% and 69% for predicting no change", "least_change_taken_as_resolved": "17%"}}}, "atoms_in_the_cell": {"Ge": 20, "Nb": 10, "O": 69, "Ti": 2}, "density_g_per_cm3": 4.241, "youngs_modulus_gpa": 68.463, "mean_coordination": 4.625, "mean_bond_length_angstrom": 1.845, "formation_energy_ev_per_atom": -2.204, "static_dielectric_constant": 10.798, "refractive_index": 1.915, "tauc_gap_ev": 4.643, "bulk_modulus_gpa": 43.893, "shear_modulus_gpa": 27.605, "electronic_dielectric_constant": 3.534, "hse06_gap_between_levels_at_gamma_ev": 4.497, "failures": [], "structure_from_the_learned_potential": {"cubic_cell_side_angstrom": 11.339, "positions_angstrom": {"Ge": [[0.253, 8.234, 2.946], [8.031, 9.016, 4.797], [11.191, 4.194, 5.053], [3.752, 0.327, 7.849], [5.288, 1.635, 5.365], [1.147, 5.478, 8.699], [10.248, 7.642, 8.176], [7.773, 3.996, 9.479], [7.831, 11.177, 0.199], [5.898, 8.975, 10.416], [4.761, 6.333, 10.846], [6.12, 1.469, 9.667], [9.116, 6.458, 3.438], [1.453, 2.323, 8.936], [8.412, 4.051, 1.389], [7.662, 6.038, 7.172], [4.116, 1.167, 0.844], [10.271, 9.797, 10.215], [5.363, 3.847, 1.269], [6.296, 8.615, 7.379]], "Nb": [[11.247, 2.476, 0.696], [0.33, 0.916, 3.838], [10.354, 10.656, 6.727], [2.834, 10.246, 2.871], [1.646, 5.718, 0.956], [2.357, 10.036, 10.644], [8.389, 2.737, 6.232], [3.748, 4.588, 3.851], [3.214, 8.211, 8.366], [2.133, 6.84, 5.643]], "O": [[8.828, 7.388, 7.177], [2.489, 8.422, 6.513], [1.281, 5.054, 5.574], [2.315, 4.904, 2.75], [8.823, 2.972, 8.475], [0.491, 10.406, 10.681], [5.502, 4.749, 11.12], [2.674, 10.426, 8.457], [7.819, 4.637, 6.194], [1.244, 3.861, 8.156], [6.508, 2.223, 6.484], [3.754, 6.11, 4.972], [4.176, 0.524, 6.161], [8.369, 2.227, 4.516], [10.067, 8.104, 9.859], [1.862, 8.375, 9.644], [2.175, 0.387, 3.9], [4.251, 3.0, 4.743], [8.341, 5.647, 2.111], [7.839, 0.786, 1.626], [6.952, 8.889, 9.006], [6.173, 0.937, 4.048], [3.045, 0.479, 10.981], [7.604, 5.597, 8.871], [7.758, 0.823, 10.017], [10.923, 6.044, 8.166], [4.669, 9.143, 7.497], [9.735, 10.733, 8.81], [3.934, 2.824, 1.528], [5.558, 1.652, 11.314], [9.887, 7.946, 2.889], [6.201, 6.935, 6.872], [0.831, 7.248, 1.584], [6.277, 3.119, 9.179], [9.706, 2.986, 1.787], [7.019, 9.554, 6.119], [5.99, 7.479, 11.324], [4.256, 6.739, 9.225], [0.928, 7.474, 4.386], [10.271, 5.341, 4.088], [0.628, 1.256, 1.842], [9.202, 10.12, 0.205], [7.709, 10.092, 3.496], [0.441, 4.3, 1.086], [2.597, 9.467, 1.016], [10.116, 1.653, 10.71], [0.421, 2.754, 4.182], [3.015, 1.848, 8.358], [4.249, 0.017, 2.106], [6.355, 10.257, 0.147], [2.247, 6.412, 7.685], [4.191, 9.205, 10.095], [7.95, 7.271, 4.501], [8.573, 4.214, 10.992], [3.456, 6.234, 0.669], [1.279, 2.564, 10.654], [1.401, 5.699, 10.403], [9.153, 0.893, 6.948], [0.084, 1.365, 8.393], [10.209, 3.477, 6.253], [9.907, 0.44, 3.601], [9.579, 9.63, 5.417], [6.908, 3.256, 1.762], [0.3, 0.132, 5.745], [5.096, 4.955, 2.669], [0.776, 9.862, 2.94], [3.522, 8.994, 3.838], [5.313, 0.3, 8.712], [11.114, 8.995, 7.463]], "Ti": [[7.91, 0.583, 3.41], [9.685, 1.349, 8.973]]}}, "structure_relaxed_by_dft": {"cubic_cell_side_angstrom": 11.193, "positions_angstrom": {"Ge": [[0.079, 8.194, 2.947], [7.951, 8.951, 4.73], [11.143, 4.21, 4.846], [3.833, 0.083, 7.722], [5.19, 1.641, 5.313], [1.302, 5.363, 8.475], [10.2, 7.486, 8.037], [7.624, 3.974, 9.337], [7.745, 11.055, 0.186], [5.868, 8.803, 10.374], [4.646, 6.218, 10.775], [6.016, 1.465, 9.57], [8.895, 6.398, 3.364], [1.567, 2.241, 8.715], [8.262, 3.95, 1.418], [7.516, 6.044, 7.05], [4.181, 0.973, 0.999], [10.122, 9.63, 10.056], [5.172, 3.766, 1.497], [6.243, 8.674, 7.338]], "Nb": [[11.142, 2.487, 0.61], [0.367, 0.86, 3.69], [10.328, 10.534, 6.604], [2.798, 9.924, 2.917], [1.585, 5.711, 0.929], [2.308, 9.89, 10.563], [8.325, 2.774, 6.108], [3.374, 4.511, 4.017], [3.162, 8.083, 8.32], [2.193, 7.142, 5.369]], "O": [[8.765, 7.312, 7.042], [2.481, 8.556, 6.471], [1.498, 5.033, 5.122], [2.184, 4.799, 2.527], [8.698, 2.973, 8.32], [0.467, 10.282, 10.551], [5.176, 4.568, 11.124], [2.604, 10.24, 8.469], [7.659, 4.634, 6.072], [1.482, 3.765, 7.854], [6.465, 2.179, 6.404], [3.759, 6.061, 4.965], [4.205, 0.36, 6.023], [8.269, 2.297, 4.381], [9.971, 7.929, 9.728], [1.805, 8.18, 9.565], [2.301, 0.291, 3.773], [4.049, 2.966, 4.867], [8.119, 5.59, 2.046], [7.811, 0.864, 1.571], [6.928, 8.828, 8.961], [6.023, 1.061, 3.898], [3.055, 0.403, 10.969], [7.472, 5.586, 8.753], [7.683, 0.834, 9.856], [10.876, 5.886, 8.016], [4.606, 9.231, 7.48], [9.598, 10.582, 8.65], [3.885, 2.552, 1.746], [5.548, 1.545, 0.061], [9.561, 7.951, 2.804], [6.075, 7.003, 6.807], [0.697, 7.197, 1.623], [6.111, 3.118, 9.065], [9.605, 2.927, 1.78], [7.011, 9.585, 6.084], [5.998, 7.263, 11.192], [4.221, 6.598, 9.103], [0.561, 7.526, 4.515], [10.153, 5.301, 3.872], [0.698, 1.252, 1.763], [9.088, 9.96, 0.215], [7.554, 10.042, 3.455], [0.261, 4.363, 0.812], [2.469, 9.279, 1.107], [10.01, 1.646, 10.524], [0.505, 2.697, 4.077], [3.122, 1.662, 8.221], [4.314, 10.858, 2.146], [6.29, 10.097, 0.252], [2.265, 6.423, 7.413], [4.139, 9.004, 10.084], [7.771, 7.194, 4.496], [8.381, 4.102, 10.871], [3.347, 6.439, 0.725], [1.333, 2.512, 10.43], [1.644, 5.526, 10.159], [9.106, 0.927, 6.776], [0.13, 1.342, 8.197], [10.136, 3.577, 6.094], [9.795, 0.484, 3.566], [9.535, 9.52, 5.286], [6.761, 3.215, 1.917], [0.44, 0.111, 5.612], [4.798, 4.843, 2.843], [0.704, 9.812, 2.933], [2.998, 8.379, 3.909], [5.351, 0.196, 8.639], [11.054, 8.874, 7.363]], "Ti": [[7.768, 0.676, 3.347], [9.576, 1.346, 8.79]]}}, "run_times": ["melt and quench on the learned potential PET-MAD-S 1.6 (with VASP's single points, to correct its pressure), 6 runs (97 to 104 atoms): 5,873 to 10,178 s each on 4 vCPUs (AMD EPYC).", "r²SCAN+rVV10 relaxation in VASP, 6 runs (97 to 104 atoms): 486 to 2,665 s each on 16 vCPUs (AMD EPYC, Intel Xeon).", "r²SCAN response to a field in VASP, 4 runs (97 to 101 atoms): 1,785 to 3,985 s each on 16 vCPUs (AMD EPYC, Intel Xeon).", "r²SCAN+rVV10 force constants in VASP, 4 runs (97 to 101 atoms): 1,214 to 1,612 s each on 16 vCPUs (AMD EPYC, Intel Xeon).", "r²SCAN+rVV10 elastic constants in VASP, 6 runs (97 to 104 atoms): 1,967 to 3,365 s each on 16 vCPUs (AMD EPYC, Intel Xeon).", "HSE06 levels in VASP, 4 runs (97 to 101 atoms): 281 to 357 s each on 16 vCPUs (AMD EPYC, Intel Xeon).", "r²SCAN optical spectrum in VASP, 4 runs (97 to 101 atoms): 788 to 1,480 s each on 16 vCPUs (AMD EPYC).", "r²SCAN response to a field in VASP (again, by damped steps, as the Born charges had missed their sum rule), 3 runs (97 to 101 atoms): 3,326 to 5,473 s each on 16 vCPUs (AMD EPYC, Intel Xeon)."]}